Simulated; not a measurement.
{"formula": "Rb2NaNp3O12", "space_group": "R-3m", "property": "band gap", "method": {"name": "HSE06, without phonons or spin–orbit coupling, but for the values that name the coupling", "program": "dft", "known_error": "In our three tests on gaps that end in an empty f level, HSE06 without spin–orbit coupling lay 0 to 1.1 eV above the measured optical gap."}, "notes": ["The change that spin–orbit coupling makes to the gap is from HSE06 made self-consistent with it.", "Coordinates of k are in the reciprocal axes of the conventional cell."], "values": {"band_gap_eV": 2.72, "gap_type": "direct", "valence_top_at": "zone-boundary point k = (0, 0, 1.5)", "conduction_bottom_at": "zone-boundary point k = (0, 0, 1.5)", "least_direct_gap_eV": 2.72, "band_gap_with_spin_orbit_eV": 2.31, "least_direct_gap_with_spin_orbit_eV": 2.31}, "structure": {"cell": {"a": 8.028, "c": 17.417}, "sites": [["Rb", "6c", 0, 0, 0.3817], ["Na", "3a", 0, 0, 0], ["Np", "9d", 0.5, 0, 0.5], ["O", "18h", 0.1279, 0.8721, 0.1763], ["O", "18h", 0.1529, 0.8471, 0.9372]], "relaxed_in": "r²SCAN", "starting_structure": "a calculated one from the Alexandria database"}, "ground_state": {"method": "r²SCAN", "program": "dft", "energy_above_hull_meV_per_atom": 66, "band_gap_eV": 1.2, "band_gap_with_spin_orbit_eV": 0.79, "magnetic_order": "none"}, "notes_on_the_results": {"notes": ["The conduction bands are as low at Γ, to within 0.01 eV."]}, "run_times": {"this_property": ["HSE06 single point (18 atoms, 4×4×4 k-mesh): 69 s on 16 vCPUs (Intel Xeon).", "HSE06 single point with band energies (18 atoms, 16 k-points, bands at 1 k-point): 18 s on 16 vCPUs (AMD EPYC).", "HSE06+SOC single point with band energies (18 atoms, 16 k-points, bands at 1 k-point): 2.3 min on 32 vCPUs (Intel Xeon).", "Together these used 96 vCPU-minutes."]}}